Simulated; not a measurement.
{"title": "A matched pair for the selective deposition of HfO₂: Hf(NMe₂)₄, with SiMe₃(NMe₂) as the inhibitor, on TiC(100) and on HfO₂", "precursor": "Hf(NMe₂)₄ [tetrakis(dimethylamido)hafnium]", "inhibitor": "SiMe₃(NMe₂) [(dimethylamino)trimethylsilane]", "co-reactant": "H₂O [water]", "series": ["Selective deposition: Hf(NMe₂)₄ [tetrakis(dimethylamido)hafnium], after SiMe₃(NMe₂) [(dimethylamino)trimethylsilane], on two surfaces. The first is each member in turn, and the second is amorphous HfO₂ with 6.7 OH per nm²"], "method": "Plane-wave PAW DFT, on periodic slabs. Learned potentials quenched any glass and proposed the poses and paths, and r²SCAN+rVV10 refined the lowest, so it gives the structures, bond lengths and charges. The other functionals' energies are single points on those structures, with hybrids only where the slab has a gap. A lower pose or path may exist, and only a few sorts of first reaction were searched. On a layer those were up to three sorts at what is left of the surface, and one attack on the inhibitor.", "known_errors": "Such calculations failed our test of whether they predict a measured selectivity. A kinetic rule, which we fixed beforehand, turned their energies into a call of growth on one surface, on the other, or with no selectivity. It was right for 22 of 50 published cases (44%), where always saying “no selectivity” is right for 25. Of the 25 selective cases it got 6 and had 3 backwards, and it called 9 of the other 25 selective. Where all the functionals agreed it was right for 19 of 38. On 24 further cases it got 11, as does that same guess. This tests the slabs, the energies and that rule together, and says nothing of any one energy's accuracy. The simpler comparisons of rates that are given here weren't tested themselves, and neither they nor the methods' agreement should be read as a forecast of whether or where a film grows. Each surface is one small, ideal patch, which is taken to stay as it is. A rate is that of the most reactive site that was found, however scarce, so a face with few such sites can seem as reactive as one with many. Steps, grain boundaries, dirt, later reactions, the precursor's decomposition in the gas and the growth of nuclei are left out, so a ratio of first steps' rates isn't a film's selectivity. This method's transition states missed our check against measurements: r²SCAN+rVV10 put 18 of 19, mostly of small molecules on silicon and metals, lower against the gas than experiments do, and was off by 0.38 eV on average (76% of their mean size, or 3.7 decades in a rate at 250 °C), and rev-vdW-DF2 by 0.30 eV (59%). A second check judged r²SCAN+rVV10's mean errors by pass marks that we fixed beforehand. Its measurements are mostly of small molecules, and its desorptions mostly of weakly bound ones, near 200 K. The 55 free-energy barriers to desorption from metals were 22% off, mostly too high, which passes, but is no better than guessing one value for all (rev-vdW-DF2 was 30% off, mostly too low, and misses). Without Au and Ag r²SCAN+rVV10's error is 32%, which would miss. The 31 on bare oxides and graphite were 18% off, which passes (rev-vdW-DF2 was 29% off, and misses). The 20 prefactors of desorption were 1.5 decades off, mostly too high, which only just passes, but is no better than guessing one value for all. The 16 free-energy barriers to a first reaction on metals were 26% off, mostly too low, which misses (rev-vdW-DF2 was 26% off, mostly too low, and misses). The 14 free-energy barriers to a layer's decomposition on metals were 51% off, mostly too high, which misses, and is no better than guessing one value for all (rev-vdW-DF2 was 50% off, and misses). The worst was four times too high, in a perfect layer that left its fragments no free site, and 3 more layers gave no value. The 10 chances that a precursor reacts at a collision were 4.2 decades off, too high in 8, which misses, and is no better than guessing one value for all (rev-vdW-DF2 was 4.0 decades off, too high in 8, and misses). About half of those references are our estimates from the dose that saturates a face, whereas the calculation is for its best site. The 12 chances that H₂ or CH₄ reacts at a collision with a metal were 1.6 decades off, too high in 12, which passes (rev-vdW-DF2 was 1.0 decades off, too high in 10, and passes). The 43 full layers' densities were 27% off, which misses. On metals the outcome was right for 42 of 43 molecules that react on heating, and 18 of 27 that leave whole, which misses. Another 5 of its slowest cases hadn't ended. No rate was checked for a precursor of Mo, Ru or Hf, on a native oxide, or for any precursor on a layer.", "definitions": "Energies are electronic ones, in eV, with no zero-point term. A binding energy, a top and a reaction energy count from the surface and the molecule apart, and are negative where they lie lower. A reaction's top is its highest saddle, or what stands in for one, and its products may lie higher still. Its barrier is that top above the whole molecule's bound state, as it's given. No barrier was searched between that state and the gas or a path's start, so the desorption barrier is taken as the binding's size. A reaction's values are those of the site where its path was followed, and its product may lie lower at another. A table of the fastest reaction's rates takes each method's own fastest at each temperature. But on a layer each reaction's way in from the gas was followed too, and gives the top where it's the harder step. A layer's loss counts from the intact layer, with any co-reactant apart. It's that of one of the better-held molecules, so a weaker one may go sooner, and the last ones later. A method that has no value for it is given r²SCAN+rVV10's in the fates. Those and the uptakes are a freshly dosed layer's, before any co-reactant. A star marks what is bound to the surface, and ·H a molecule or ligand that has taken up a hydrogen.", "rates": {"about": "Rates are by transition-state theory, from each named method's energies on r²SCAN+rVV10's structures, with a value for each temperature. The spread is the range of the methods' logarithms. rev-vdW-DF2 and optB88-vdW are close kin, so their agreement shows little. Gases are ideal, with their translation, rigid rotation, symmetry number and spin. Calculated vibrations are r²SCAN+rVV10's harmonic ones, of the whole molecule and of the surface's light atoms that it engages. A small imaginary one counts as real, and any under 50 cm⁻¹ is raised to that. Estimated vibrations come from a rule of ours, which turns a gas's rigid motions into soft vibrations and is fitted to calculated ones, so their prefactors are only typical ones. On 919 calculated states, most of them outside that fit, it misses the free energy's thermal part by 12% on average (about 13-fold in a rate at 280 °C), and by far more with bulky ligands, so it's shifted to match a like calculated state where there is one. For a bulky precursor that is bonded or reacting on an insulator's layer, that shift instead comes from fits of ours to how tightly its structure is held, made on about 4,000 calculated states. With each face left out in turn, they miss those states' thermal part by 5% on average (about threefold in a rate at 250 °C). They're less sure in the most crowded states, and at a top that is no saddle. Every site is taken to cover 0.2 nm², to match the calculated one, to ignore its neighbours and to trap each molecule that strikes it while it's empty. Desorption follows from that by detailed balance. “At once” marks a constant over kT/h, about 10¹³ s⁻¹, where this theory fails and no spread is given. A reaction's rate is how fast an unreacted site is converted for good, if that were its only reaction. A product can fall back until its by-product leaves, or until a further step uses it up, which is assumed to take a second. Only the time that a site spends unreacted is counted, so a rate can exceed that step's. A layer's group that leaves as a molecule counts as lost only once it's in the gas. The rate includes the wait for a molecule, so it can't exceed the collisions, and methods that all reach that limit may still differ on the barrier. Tunnelling, other conformers and a weakly bound molecule's free gliding are left out, so the spread isn't the whole error. These are single steps on an ideal face, and not rates of growth.", "celsius": [150, 250, 350], "pressures_Pa": {"precursor": 10, "inhibitor": 100, "co-reactant": 100}}, "surfaces": {"TiC(100)": {"is": "bare TiC(100)", "work_function_eV": {"r²SCAN+rVV10": 4.5}}, "HfO₂": {"is": "amorphous HfO₂ with 6.7 OH per nm²", "note": "This is one patch of 1.2 nm² of one glass, whose sites differ from each other and from other patches'.", "slab's_band_edges_from_the_vacuum_eV": {"r²SCAN+rVV10": {"highest_filled": -5.69, "lowest_empty": -1.4}, "HSE06-D3(BJ)": {"highest_filled": -6.39, "lowest_empty": -1.07}}}}, "precursor_on_the_clean_surfaces": {"TiC(100)": {"whole_molecule": {"held_by": "1 bond between its Hf and the face's C and 3 bonds between its N and the face's Ti", "shortest_distances_Å": {"its Hf to the face's C": 2.42, "its N to the face's Ti": 2.28}, "its_most_stretched_bond": "Hf–N, by 8%", "bader_charge_of_the_bound_molecule_e": -0.11, "binding_energy_eV": {"r²SCAN+rVV10": -2.66, "rev-vdW-DF2": -2.31, "optB88-vdW": -2.54, "spread": "0.35 eV (13%)"}, "vibrations": "calculated", "desorption": {"log10_rate_constant_per_second": {"r²SCAN+rVV10": [-6.4, -0.6, 3.3], "rev-vdW-DF2": [-2.3, 2.7, 6.0], "optB88-vdW": [-5.1, 0.4, 4.2], "spread": [4.1, 3.3, 2.7]}}}, "fastest_reaction_by_r²SCAN+rVV10_at_250_C": {"equation": "Hf(NMe₂)₄ → Hf(NMe₂)₃* + NMe₂*", "doubts": ["Some of these results are doubtful; see the notes after them."], "sort": "scission of its Hf–NMe₂ bond", "lengths_at_its_top_Å": {"Hf–N, parting": 3.39}, "bader_charge_of_the_gas's_atoms_at_its_end_e": -0.02, "reaction_energy_eV": {"r²SCAN+rVV10": -2.32, "rev-vdW-DF2": -2.02, "optB88-vdW": -2.15, "spread": "0.30 eV (13%)"}, "vibrations": "calculated", "notes_on_the_results": {"doubts": ["By r²SCAN+rVV10 at 250 °C its product mostly falls back, so its rate rests on the assumed further step, and would be higher if that is quicker.", "On its path the molecule comes near its periodic image, so the values include that contact.", "Its reaction energy is that of a lower form of the product, to which no way was calculated."]}}, "other_reactions": [{"equation": "Hf(NMe₂)₄ → C₈H₂₃HfN₄* + H*, by C–H scission", "r²SCAN+rVV10": {"reaction_energy_eV": -1.94}, "notes_on_the_results": {"doubts": ["At 250 °C its product mostly falls back."]}}]}, "HfO₂": {"cell": "1.19 nm², 105 atoms before the gas, 1×1 k-points and 540 eV", "doubts": ["Some of these results are doubtful; see the notes after them."], "whole_molecule": {"held_by": "1 bond between its Hf and the face's O, 1 bond between its N and the face's Hf and 1 hydrogen bond between its N and the face's H", "shortest_distances_Å": {"its Hf to the face's O": 2.13, "its N to the face's Hf": 2.33, "its N to the face's H": 1.88}, "its_most_stretched_bond": "Hf–N, by 11%", "bader_charge_of_the_bound_molecule_e": 0.07, "binding_energy_eV": {"r²SCAN+rVV10": -2.19, "rev-vdW-DF2": -1.83, "optB88-vdW": -2.14, "HSE06-D3(BJ)": -2.18, "ωB97M-V": -2.24, "spread": "0.41 eV (19%)"}, "vibrations": "calculated", "desorption": {"log10_rate_constant_per_second": {"r²SCAN+rVV10": [-2.5, 2.2, 5.5], "rev-vdW-DF2": [1.7, 5.7, 8.3], "optB88-vdW": [-1.9, 2.7, 5.9], "HSE06-D3(BJ)": [-2.4, 2.3, 5.5], "ωB97M-V": [-3.2, 1.7, 5.0], "spread": [4.9, 4.0, 3.3]}}}, "fastest_reaction_by_r²SCAN+rVV10_at_250_C": {"equation": "O–H* + Hf(NMe₂)₄ → O–Hf(NMe₂)₃* + HNMe₂", "doubts": ["Some of these results are doubtful; see the notes after them."], "sort": "exchange of its NMe₂ with the face's O–H", "lengths_at_its_top_Å": {"O–H, parting": 1.1, "H–N, forming": 1.5, "Hf–O, forming": 2.56}, "desorption_barrier_of_the_by_product_eV": {"r²SCAN+rVV10": 1.08, "rev-vdW-DF2": 0.94, "optB88-vdW": 1.08, "HSE06-D3(BJ)": 0.92, "ωB97M-V": 1.17, "spread": "0.25 eV (23%)"}, "vibrations": "calculated and estimated", "notes_on_the_results": {"doubts": ["Another proposed path, which might be lower, came to nothing in DFT."]}}, "other_reactions": [{"equation": "Hf(NMe₂)₄ → HfC₈H₂₄N₄(H)*, with what it took from the face in brackets", "no_result": "DFT followed it, but its top, its product or its rate was unsound, so its values are left out. As calculated it wasn't clearly faster than those that are given, though it might be."}, {"equation": "Hf(NMe₂)₄ → Hf(NMe₂)₃* + NMe₂*", "no_result": "DFT followed it, but its top, its product or its rate was unsound, so its values are left out. As calculated it wasn't clearly faster than those that are given, though it might be."}], "notes_on_the_results": {"doubts": ["The face has rearranged under the bound molecule, in that 1 of its Hf–O bonds parted. The binding includes that, and no barrier to it was searched for."]}}}, "inhibitor_on_the_clean_surfaces": {"TiC(100)": {"whole_molecule": {"held_by": "1 bond between its N and the face's Ti", "shortest_distances_Å": {"its N to the face's Ti": 2.55}, "its_most_stretched_bond": "Si–N, by 4%", "bader_charge_of_the_bound_molecule_e": -0.07, "binding_energy_eV": {"r²SCAN+rVV10": -1.09, "rev-vdW-DF2": -0.95, "optB88-vdW": -1.1, "spread": "0.15 eV (14%)"}, "vibrations": "calculated", "desorption": {"log10_prefactor_per_second_at_250_C": 19.1, "log10_rate_constant_per_second": {"r²SCAN+rVV10": [7.3, 9.6, 11.1], "rev-vdW-DF2": [9.0, 11.0, 12.2], "optB88-vdW": [7.2, 9.5, 11.0], "spread": [1.8, 1.5, 1.2]}}}, "fastest_reaction_by_r²SCAN+rVV10_at_250_C": {"equation": "SiMe₃(NMe₂) → SiMe₃* + NMe₂*", "doubts": ["Some of these results are doubtful; see the notes after them."], "sort": "scission of its Si–NMe₂ bond", "lengths_at_its_top_Å": {"Si–N, parting": 2.0}, "bader_charge_of_the_gas's_atoms_at_its_end_e": 0.24, "reaction_energy_eV": {"r²SCAN+rVV10": -1.1, "rev-vdW-DF2": -0.93, "optB88-vdW": -0.94, "spread": "0.17 eV (15%)"}, "vibrations": "calculated", "log10_prefactor_per_second_at_250_C": 10.8, "notes_on_the_results": {"doubts": ["Its reaction energy is that of a lower form of the product, to which no way was calculated."]}}, "other_reactions": [{"equation": "SiMe₃(NMe₂) → C₅H₁₄NSi* + H*, by C–H scission", "r²SCAN+rVV10": {"reaction_energy_eV": -0.18}, "notes_on_the_results": {"doubts": ["At 250 °C its product mostly falls back."]}}]}, "HfO₂": {"cell": "1.19 nm², 105 atoms before the gas, 1×1 k-points and 540 eV", "whole_molecule": {"held_by": "1 bond between its N and the face's Hf", "shortest_distances_Å": {"its N to the face's Hf": 2.73}, "its_most_stretched_bond": "Si–N, by 4%", "bader_charge_of_the_bound_molecule_e": 0.02, "binding_energy_eV": {"r²SCAN+rVV10": -1.17, "rev-vdW-DF2": -0.89, "optB88-vdW": -1.18, "HSE06-D3(BJ)": -1.27, "ωB97M-V": -1.31, "spread": "0.42 eV (36%)"}, "vibrations": "calculated", "desorption": {"log10_prefactor_per_second_at_250_C": 19.3, "log10_rate_constant_per_second": {"r²SCAN+rVV10": [6.9, 9.3, 10.9], "rev-vdW-DF2": [10.4, 12.1, "at once"], "optB88-vdW": [6.9, 9.3, 10.9], "HSE06-D3(BJ)": [5.8, 8.4, 10.1], "ωB97M-V": [5.3, 8.0, 9.8], "spread": [5.1, 4.1, null]}}}, "fastest_reaction_by_r²SCAN+rVV10_at_250_C": {"equation": "O–H* + SiMe₃(NMe₂) → O–SiMe₃* + HNMe₂", "sort": "exchange of its NMe₂ with the face's O–H", "lengths_at_its_top_Å": {"O–H, parting": 1.67, "H–N, forming": 1.04, "Si–O, forming": 1.85}, "reaction_energy_with_the_by_product_in_the_gas_eV": {"r²SCAN+rVV10": -0.96, "rev-vdW-DF2": -0.85, "optB88-vdW": -0.94, "HSE06-D3(BJ)": -1.02, "ωB97M-V": -0.95, "spread": "0.17 eV (18%)"}, "desorption_barrier_of_the_by_product_eV": {"r²SCAN+rVV10": 0.95, "rev-vdW-DF2": 0.84, "optB88-vdW": 1.01, "HSE06-D3(BJ)": 0.97, "ωB97M-V": 0.93, "spread": "0.17 eV (18%)"}, "vibrations": "calculated", "log10_prefactor_per_second_at_250_C": 11.8}, "other_reactions": [{"equation": "SiMe₃(NMe₂) → SiMe₃* + NMe₂*, with further changes of bonds", "doubts": ["Some of these results are doubtful; see the notes after them."], "r²SCAN+rVV10": {"reaction_energy_eV": -1.41}, "notes_on_the_results": {"doubts": ["Bonds other than its own changed too, and the energies include that.", "Its reaction energy is that of a lower form of the product, to which no way was calculated."]}}]}}, "inhibitor_layers": {"TiC(100)": {"no_layer": "No layer was built, since by r²SCAN+rVV10 the whole molecule leaves within a second even at 100 °C, and no reaction that was found would leave a lasting product within an hour at 1 kPa and up to 400 °C."}, "HfO₂": {"height_Å": 3.5, "bonds_to_the_face": {"Si–O": {"for_each_molecule": 1.0, "mean_Å": 1.66}}, "share_of_the_face_hidden_from_above": 0.76, "widest_opening_from_above_Å": 3.5, "widest_opening_with_one_missing_Å": 5.1, "face's_protons_left_in_the_cell": {"O–H": 5}, "energy_of_adding_the_first_eV": {"r²SCAN+rVV10": -1.02, "rev-vdW-DF2": -0.89, "optB88-vdW": -1.01, "HSE06-D3(BJ)": -1.08, "ωB97M-V": -1.03, "spread": "0.19 eV (19%)"}, "loss_by_heat": {"equation": "C₃H₉OSi* + H* → C₃H₁₀OSi", "note": "In r²SCAN+rVV10 its top is crossed far faster than this, and the rate is set by the escape of what leaves.", "reaction_energy_with_the_by_product_adsorbed_eV": {"r²SCAN+rVV10": 0.79, "rev-vdW-DF2": 0.72, "optB88-vdW": 0.72, "HSE06-D3(BJ)": 0.78, "ωB97M-V": 0.82, "spread": "0.10 eV (13%)"}, "reaction_energy_with_the_by_product_in_the_gas_eV": {"r²SCAN+rVV10": 2.28, "rev-vdW-DF2": 2.02, "optB88-vdW": 2.25, "HSE06-D3(BJ)": 2.31, "ωB97M-V": 2.36, "spread": "0.34 eV (15%)"}, "vibrations": "calculated", "log10_rate_per_molecule_per_second": {"r²SCAN+rVV10": [-7.8, -2.8, 0.5], "rev-vdW-DF2": [-4.7, -0.3, 2.6], "optB88-vdW": [-7.4, 0.8], "HSE06-D3(BJ)": [-8.2, -3.1, 0.3], "ωB97M-V": [-8.7, -3.6, -0.1]}}, "loss_by_H₂O": {"equation": "C₃H₉OSi* + H₂O → C₃H₁₀OSi + OH*", "reaction_energy_with_the_by_product_in_the_gas_eV": {"r²SCAN+rVV10": 0.47, "rev-vdW-DF2": 0.45, "optB88-vdW": 0.6, "HSE06-D3(BJ)": 0.62, "ωB97M-V": 0.55, "spread": "0.17 eV (36%)"}, "vibrations": "calculated", "log10_rate_per_molecule_per_second": {"r²SCAN+rVV10": [0.6, 1.0, 1.1], "rev-vdW-DF2": [0.1, 0.3, 0.5], "optB88-vdW": [0.1, 0.5, 0.7], "HSE06-D3(BJ)": [-0.7, -0.3, 0.0], "ωB97M-V": [-0.4, 0.3, 0.5], "spread": [1.3, 1.3, 1.1]}}}}, "precursor_on_a_full_layer": {"HfO₂": {"note": "These take the layer as given, though r²SCAN+rVV10 doesn't show it to stay at 350 °C.", "cell": "1.19 nm², with 141 atoms in the slab and its layer, 1×1 k-points and a cutoff of 540 eV", "not_searched": ["The clean face's reaction Hf(NMe₂)₄ → Hf(NMe₂)₃* + NMe₂* wasn't searched here."], "whole_molecule": {"held_by": "no bond or hydrogen bond, going by distances", "shortest_distances_Å": {"its N to an inhibitor's H": 2.48}, "height_of_its_Hf_above_the_undisturbed_layer's_highest_heavy_atom_Å": 0.6, "bader_charge_of_the_bound_molecule_e": 0.01, "binding_energy_eV": {"r²SCAN+rVV10": -0.94, "rev-vdW-DF2": -0.76, "optB88-vdW": -1.22, "HSE06-D3(BJ)": -1.06, "ωB97M-V": -1.1, "spread": "0.46 eV (49%)"}, "vibrations": "estimated", "desorption": {"log10_prefactor_per_second_at_250_C": 19.1, "log10_rate_constant_per_second": {"r²SCAN+rVV10": [9.2, 11.1, 12.4], "rev-vdW-DF2": [11.4, 12.9, "at once"], "optB88-vdW": [5.9, 8.5, 10.1], "HSE06-D3(BJ)": [7.8, 10.0, 11.4], "ωB97M-V": [7.3, 9.6, 11.1], "spread": [5.5, 4.4, null]}}}, "fastest_reaction_by_r²SCAN+rVV10_at_250_C": {"equation": "Hf(NMe₂)₄ → HfC₈H₂₄N₄(H)*, with what it took from the face in brackets", "doubts": ["Some of these results are doubtful; see the notes after them."], "sort": "a reaction in which the face's O–H bond parts", "lengths_at_its_top_Å": {"O–H, parting": 1.2, "N–H, forming": 1.34}, "reaction_energy_eV": {"r²SCAN+rVV10": -0.79, "rev-vdW-DF2": -0.58, "optB88-vdW": -1.09, "HSE06-D3(BJ)": -0.82, "ωB97M-V": -0.91, "spread": "0.51 eV (65%)"}, "vibrations": "calculated and estimated", "log10_prefactor_per_second_at_250_C": 10.8, "notes_on_the_results": {"doubts": ["By r²SCAN+rVV10 at 250 °C its product mostly falls back, so its rate rests on the assumed further step, and would be higher if that is quicker.", "Its product has a HfC₈H₂₅N₄ with no bond to the face or the layer. Whether that would stay wasn't calculated."]}}, "other_reactions": [{"equation": "O–H* + Hf(NMe₂)₄ → O–Hf(NMe₂)₃* + HNMe₂", "doubts": ["Some of these results are doubtful; see the notes after them."], "notes_on_the_results": {"doubts": ["The search drew one of the face's own O atoms 2.1 Å up in the products, and the energies include that. No barrier to that was calculated.", "Other bonds changed too, or an inhibitor was pushed up, and the energies include that."]}}, {"equation": "O–[C₃H₉Si]* + Hf(NMe₂)₄ → O–Hf(NMe₂)₃* + [C₃H₉Si]NMe₂, where the inhibitor's group is in square brackets", "doubts": ["Some of these results are doubtful; see the notes after them."], "notes_on_the_results": {"doubts": ["Its saddle wasn't followed down to the reactants and the products.", "Other bonds changed too, or an inhibitor was pushed up, and the energies include that."]}}]}}, "precursor_on_a_layer_with_one_molecule_missing": {"HfO₂": {"note": "These take the layer as given, though r²SCAN+rVV10 doesn't show it to stay at 350 °C.", "cell": "1.19 nm², with 129 atoms in the slab and its layer, 1×1 k-points and a cutoff of 540 eV", "not_searched": ["The clean face's reaction Hf(NMe₂)₄ → Hf(NMe₂)₃* + NMe₂* wasn't searched here."], "whole_molecule": {"held_by": "no bond or hydrogen bond, going by distances", "shortest_distances_Å": {"its H to the face's Hf": 2.69}, "height_of_its_Hf_above_the_undisturbed_layer's_highest_heavy_atom_Å": 0.2, "bader_charge_of_the_bound_molecule_e": 0.01, "binding_energy_eV": {"r²SCAN+rVV10": -1.04, "rev-vdW-DF2": -0.9, "optB88-vdW": -1.33, "HSE06-D3(BJ)": -1.25, "ωB97M-V": -1.15, "spread": "0.43 eV (41%)"}, "vibrations": "estimated", "desorption": {"log10_prefactor_per_second_at_250_C": 19.1, "log10_rate_constant_per_second": {"r²SCAN+rVV10": [8.1, 10.2, 11.6], "rev-vdW-DF2": [9.7, 11.5, 12.7], "optB88-vdW": [4.6, 7.4, 9.3], "HSE06-D3(BJ)": [5.6, 8.2, 9.9], "ωB97M-V": [6.8, 9.1, 10.7], "spread": [5.1, 4.1, 3.4]}}}, "other_reactions": [{"doubts": ["Its top is a structure with a sum of its reacting bonds' lengths held where, in DFT's own scan along that, the force on its spring changed sign.", "Some of these results are doubtful; see the notes after them."], "notes_on_the_results": {"doubts": ["Its top is a constrained structure, and no saddle.", "Other bonds changed too, or an inhibitor was pushed up, and the energies include that."]}}]}}, "comparison": {"about": "These are calculated steps on ideal slabs, and no forecast of whether or where a film grows, even where the methods agree. A rule that we built on such steps called 22 of 50 published cases of selective deposition rightly (44%), where always saying “no selectivity” gets 25. What follows comes from the same states as the rates above. The precursor's uptake is how often an empty site gains it for at least a second. Where the bound molecule stays that long, every collision is assumed to count, less any that a calculated saddle before that state turns back. Otherwise it's the collisions times the chance of its likeliest reaction that leaves its central atom there. It has a range where a product can fall back or carry that atom off, or where the whole molecule, if it ignored its neighbours, would fill most sites but leaves within a second, as the further step that uses that state up takes a second or no time. Where r²SCAN+rVV10 has a by-product leave within that second, its calculated exit is the further step, and gives no range. By our own criterion the inhibitor stays where a lone molecule takes the layer's form within 100 s at 100 Pa, and then can't return to the gas within a second. A form that loses an H to a metal, or an acidic one to a bare metallic nitride's N or a metal's adsorbed O (whose hop to the metal is assumed), stays instead unless it's over 0.2 eV uphill in free energy, with that H adsorbed or gone as H₂ at 0.1 Pa, and always where we lack the H's energy. The layer is then taken to be complete, unless heat removes one of its molecules, or takes one over the top of a scission on a metal (other than a β hydrogen's), within a second, which may only thin it, and the precursor then has no rate. Nor has it where a form that wouldn't last crosses such a top, or loses one of two fragments other than H, sooner than it returns to the gas. Otherwise, where no form stays the surface is taken to be clean, though a few molecules may still break there, and where only another form does, whose layer wasn't calculated, the precursor has no rate. A layer is full by our own cut-off on what a further molecule gains, and a missing molecule's site is as it was before the inhibitor came. Further bonds, cross-links and reactions of a molecule's leftover ligands are left out, and only a few sorts of loss were searched. A form that has given off a by-product is assumed not to return, though on a hydroxylated oxide it might, by taking a neighbouring OH's proton.", "the_inhibitor's_fate": {"TiC(100)": {"r²SCAN+rVV10": ["reacts too slowly to stay", "reacts too slowly to stay", "doesn't stay"], "rev-vdW-DF2": ["reacts too slowly to stay", "reacts too slowly to stay", "doesn't stay"], "optB88-vdW": ["reacts too slowly to stay", "reacts too slowly to stay", "doesn't stay"]}, "HfO₂": {"r²SCAN+rVV10": ["stays", "stays", "thins or decomposes"], "rev-vdW-DF2": ["stays", "stays", "thins or decomposes"], "optB88-vdW": ["stays", "stays", "thins or decomposes"], "HSE06-D3(BJ)": ["stays", "stays", "thins or decomposes"], "ωB97M-V": ["stays", "stays", "stays"]}}, "log10_of_the_precursor's_uptake_on_TiC(100)_over_that_on_HfO₂": {"without the inhibitor": {"r²SCAN+rVV10": [0.0, 0.0, "-5.9 to 0.0"], "rev-vdW-DF2": [0.0, "-5.4 to 0.0", "-8.2 to 0.1"], "optB88-vdW": [0.0, "-4.1 to 0.0", "-7.2 to 0.0"], "spread": [0.0, 5.4, 2.3]}}, "at_250_C": {"the inhibitor": "By r²SCAN+rVV10, on TiC(100) the inhibitor reacts too slowly to stay, and on HfO₂ it stays. On HfO₂ heat removes a better-held molecule of the layer in about 10^3 s (C₃H₉OSi* + H* → C₃H₁₀OSi, +2.3 eV). What that leaves can differ from the calculated gap. On HfO₂ H₂O removes a better-held molecule of the layer in about 10^-1 s (C₃H₉OSi* + H₂O → C₃H₁₀OSi + OH*, +0.5 eV). What that leaves can differ from the calculated gap. On HfO₂ one more molecule would still lower the free energy, by about 0.8 eV, so a real layer is probably denser, and may block better. The film's own surface is like HfO₂, so in this model further doses of the inhibitor would fare on the film as they do there.", "without the inhibitor": "By r²SCAN+rVV10, on TiC(100) the precursor binds by 2.7 eV and stays, and is assumed to be taken up at every collision, which is an upper limit, as any barrier on its way in is left out. On HfO₂ the precursor is taken up by reacting (O–H* + Hf(NMe₂)₄ → O–Hf(NMe₂)₃* + HNMe₂), at about 10^4 s⁻¹. Its calculated uptake is within tenfold on the two by r²SCAN+rVV10, but left undecided between the two by rev-vdW-DF2 and optB88-vdW. It's over 1 s⁻¹ on both by r²SCAN+rVV10."}}, "run_times": {"about": "Measured hours of all the calculations that this pair draws on, most of which other records share. A card is a GPU.", "programs": ["dft", "dft", "PET-MAD-S 1.6.0", "dft-python", "simple-dftd3 1.7"], "r²SCAN+rVV10": {"core_hours": 1683.43}, "rev-vdW-DF2": {"core_hours": 96.38}, "optB88-vdW": {"core_hours": 110.82}, "HSE06-D3(BJ)": {"core_hours": 12.44, "card_hours": 0.41}, "ωB97M-V": {"core_hours": 35.39, "card_hours": 0.89}, "searches, and other runs": {"core_hours": 574.43, "card_hours": 0.27}}}